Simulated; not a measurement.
{"formula": "PbVO3Cl", "space_group": "Pnma", "property": "lattice thermal conductivity", "of": {"temperature_K": 300}, "method": {"name": "the phonons' Boltzmann equation with three-phonon, four-phonon and isotope scattering, and wave-like tunnelling between branches, on forces from r²SCAN+rVV10", "program": "The DFT code, phono3py 4.13 and FourPhonon 1.3, with our own scripts for the force constants", "known_error": "In our test of r²SCAN+rVV10 near 300 K on 14 crystals of layers or chains, and none of molecules, it was typically a factor of 1.4 from the measured value, and mostly too high."}, "notes": ["The conductivity is a mean over directions, for the perfect lattice as it is at 0 K, whether or not that survives to this temperature.", "The force constants were fitted to the forces in 58 randomly displaced supercells, with Born charges found by perturbation theory with r²SCAN.", "The strongest bonds set the cubic forces' share, which says little of a loosely held atom.", "The carriers' medians are weighted by the heat that each mode carries, and that of the free path needn't be the product of the other two. These medians follow whichever modes still carry the heat, so more scattering can raise them.", "Branches are counted from the lowest at each wavevector.", "The phonons' mesh has 225 wavevectors, and a listed mode's share of the heat is that of all its equivalent wavevectors together. The modes nearest Γ also stand for the longer waves that the mesh misses, so their shares, and those of the lowest frequencies, depend on the mesh.", "Tunnelling between branches is in the conductivity, and is left out of the shares of the heat and of the medians.", "Wavevectors q are in the reciprocal axes of the conventional cell.", "The vibrations are calculated without spin–orbit coupling, which can shift them with such heavy atoms.", "The remaining notes are on the crystal's structure and ground state.", "In our tests on thirteen oxides of pentavalent V, the gap in r²SCAN was from 13% narrower than the measured one to 30% wider, and more often wider."], "caution": "Some of these results are doubtful; see the notes after them.", "values": {"conductivity_W_per_m_K": 2.0, "conductivity_by_axis_W_per_m_K": null, "isotopically_pure_conductivity_W_per_m_K": 2.0, "conductivity_in_100_nm_grains_W_per_m_K": 1.8, "frequency_below_which_heat_is_carried_in_100_nm_grains_cm-1": {"50%": 235, "90%": 494}, "percent_of_heat_by_the_lowest_three_branches_in_100_nm_grains": 20, "lattice_thermal_diffusivity_mm2_per_s": 0.92, "isochoric_heat_capacity_MJ_per_m3_K": 2.13, "heat_carriers": {"median_free_path_nm": 3.5, "median_speed_km_per_s": 2.5, "median_lifetime_ps": 1.0, "percent_of_heat_capacity_that_carries_half_the_heat": 3.8}, "frequency_below_which_heat_is_carried_cm-1": {"50%": 234, "90%": 477}, "percent_of_heat_by_frequency_cm-1": {"0 to 100": 38, "100 to 200": 9, "200 to 300": 21, "300 to 400": 19, "400 to 500": 5, "500 to 600": 4, "over 600": 5}, "percent_of_heat_by_branch": {"1": 11, "2": 10, "3": 4, "4": 6, "5": 1, "6": 1, "7 to 72": 68}, "modes_that_carry_the_most_heat": [{"branch": 2, "at": "q = (0, 1/9, 0)", "equivalent_wavevectors": 2, "frequency_cm-1": 17, "speed_km_per_s": 2.2, "lifetime_ps": 42, "percent_of_heat": 2.0}, {"branch": 4, "at": "q = (1/5, 0, 0)", "equivalent_wavevectors": 2, "frequency_cm-1": 23, "speed_km_per_s": 3.2, "lifetime_ps": 22, "percent_of_heat": 1.9}, {"branch": 2, "at": "q = (1/5, 1/9, 0)", "equivalent_wavevectors": 4, "frequency_cm-1": 22, "speed_km_per_s": 2.6, "lifetime_ps": 14, "percent_of_heat": 1.6}, {"branch": 1, "at": "q = (1/5, 0, 1/5)", "equivalent_wavevectors": 4, "frequency_cm-1": 21, "speed_km_per_s": 1.8, "lifetime_ps": 22, "percent_of_heat": 1.4}, {"branch": 2, "at": "q = (1/5, 0, 1/5)", "equivalent_wavevectors": 4, "frequency_cm-1": 23, "speed_km_per_s": 2.0, "lifetime_ps": 16, "percent_of_heat": 1.3}, {"branch": 2, "at": "q = (0, 0, 1/5)", "equivalent_wavevectors": 2, "frequency_cm-1": 21, "speed_km_per_s": 1.9, "lifetime_ps": 26, "percent_of_heat": 1.3}, {"branch": 1, "at": "q = (1/5, 1/9, 1/5)", "equivalent_wavevectors": 8, "frequency_cm-1": 25, "speed_km_per_s": 1.8, "lifetime_ps": 9.5, "percent_of_heat": 1.1}, {"branch": 1, "at": "q = (1/5, 1/9, 0)", "equivalent_wavevectors": 4, "frequency_cm-1": 20, "speed_km_per_s": 1.8, "lifetime_ps": 19, "percent_of_heat": 1.1}], "heat_capacity_weighted_anharmonic_linewidth_percent_of_frequency": 4.4, "cubic_forces_at_classical_thermal_displacements_percent_of_harmonic": 14, "four_phonon_percent_of_heat_carrying_phonons_scattering": 13, "tunnelling_percent_of_conductivity": 15}, "structure": {"cell": {"a": 10.026, "b": 5.247, "c": 7.093}, "sites": [["Pb", "4c", 0.1743, 0.25, 0.1051], ["V", "4c", 0.0287, 0.25, 0.5684], ["O", "4c", 0.1405, 0.25, 0.7313], ["O", "8d", 0.0894, 0.0061, 0.3875], ["Cl", "4c", 0.3951, 0.25, 0.4461]], "relaxed_in": "r²SCAN+rVV10", "starting_structure": "a calculated one from the Materials Project"}, "ground_state": {"method": "r²SCAN+rVV10", "program": "dft", "energy_above_hull_meV_per_atom": 0, "magnetic_order": "none"}, "notes_on_the_results": {"notes": ["The values by direction aren't settled, since the mesh of phonons is too coarse for them.", "The conductivity would be 14% higher without four-phonon scattering, and 1% lower in the relaxation-time approximation.", "Our own correction for the longest sound waves, which phono3py's mesh samples poorly, gives 6% of the conductivity.", "The grains' walls are taken to scatter every phonon. The conductivity in grains includes 0.28 W/(m K) of tunnelling, which was calculated again with the walls' scattering added to the modes' widths.", "Tunnelling isn't calculated again for the mean values without four-phonon scattering and with one isotope of each element, but is held at 0.28 W/(m K).", "By the fitted force constants, the lowest optical mode at Γ is 18 cm⁻¹, moving the atoms mostly along b, with 70% of its kinetic energy on Pb, 11% on O and 11% on V; and the lowest mode of the waves that double the cell, at q = (1/2, 0, 0), is 13 cm⁻¹, moving the atoms mostly along b, with 68% of its kinetic energy on Pb, 12% on O and 12% on V. Under 40 cm⁻¹ the fit can be off by tens of cm⁻¹, and can hide a weak instability. A mode can be low because its atoms are heavy, so these shares needn't show which atom is held most loosely.", "At 300 K its phonons are strongly damped. Heat then also shifts their frequencies, which is left out, and can change the value by a third or more.", "A separate calculation of its harmonic spectrum, by frozen waves, found no imaginary mode at its own wavevectors."]}, "run_times": {"this_property": ["Drawing of randomly displaced supercells: 2 s on 4 vCPUs (Intel Xeon).", "r²SCAN+rVV10 single point, 62 runs: from 6 s (72 atoms, 3 k-points) to 45 s (120 atoms, 6 k-points) on 16 vCPUs, summing to 18 min.", "r²SCAN DFPT permittivity and Born charges with their ground state (24 atoms, 54 k-points, further k-points of its own for the field's response): 15 s on 16 vCPUs (Intel Xeon).", "phono3py and FourPhonon, phonon Boltzmann transport with three-phonon scattering and randomly sampled four-phonon processes, after a fit of force constants to given forces (24 atoms, 225 three-phonon q-points): 5.5 min on 16 vCPUs (AMD EPYC).", "Together these used 6.3 vCPU-hours."]}}